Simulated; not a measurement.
{"reaction": "[Al(NEtMe)3]2 → 2 Al(NEtMe)3", "what": "Splitting the dimer of tris(ethylmethylamido)aluminium, in the gas", "ligands": {"NEtMe": "ethylmethylamido"}, "about": "Each species is calculated as one uncharged molecule in vacuum, in its lowest form found, whatever its form in a real solid, liquid or vapour. Molecules are chosen to fill series, and some have never been made.", "series": ["Splitting the dimer of M(NEtMe)3, in the gas", "Splitting the dimer of AlZ3, in the gas"], "method": {"program": "The DFT code, in Gaussian basis sets, with all electrons and scalar relativity (X2C).", "structures": "Shapes, conformers and spins were searched with the learned potential OrbMol-v2. The lowest few of each spin were then relaxed in PBE0-D3(BJ), which also gave the harmonic vibrations. That used x2c-TZVPPall on C and H, and the energies' basis on other atoms.", "energies": "Single points on those structures, each with a search for lower electronic states, in x2c-TZVPPall (quadruple zeta from K on) with added diffuse functions, and with no counterpoise correction. Open shells are unrestricted, and so is a singlet where that lowers it. Each species has the spin that is lowest in ωB97M-V, which is the main method. ωB97M(2) is a double hybrid.", "thermal_terms": "An ideal gas at 1 bar, of rigid rotors with PBE0-D3(BJ)'s unscaled harmonic vibrations. The entropy of modes under about 100 cm⁻¹ is damped by Grimme's formula. Only one conformer counts, so entropies and free energies of floppy molecules are rough. All the methods share these terms, and the spin–orbit shift.", "charges_and_bond_orders": "Intrinsic charges and spin populations come from the DFT code's own form of intrinsic atomic orbitals, and bond orders are Wiberg–Mayer indices in similar orbitals.", "spin_orbit_coupling": "Only degenerate radicals' first-order lowering is counted, from their PBE0 orbitals, or for a free atom from the DFT code's built-in PBE atom."}, "check_against_measurements": "This reaction counts as unchecked, as the check had too few cases like it. On 20 measured enthalpies of splitting dimers (halides of Li, Na, K, Al, Ga, In, Sn and Fe, and Al2Me6), ωB97M-V is off by a mean of 5 kJ/mol (3.1%), and passes the marks that were set beforehand.", "check_of_the_search": "Of 139 random reactions that were searched again, with 2.5 times the effort and other random starts, 0 of 263 species and 2 of 32 saddles came out over 4 kJ/mol lower. The largest fall in a barrier was 41 kJ/mol (13%). The reaction enthalpies moved by a mean of 0.1 kJ/mol (0.04%). That leaves out 1 whose repeat hadn't ended.", "products_less_reactants": {"enthalpy_at_298_K_kJ_per_mol": {"ωB97M-V": 214.7, "PBE0-D3(BJ)": 208.8, "r²SCAN-D4": 202.7, "ωB97M(2)": 204.4}, "agreement": "The 4 values agree on its sign. They span 12 kJ/mol, or 6% of ωB97M-V's.", "its_parts_kJ_per_mol": {"ωB97M-V electronic energy": 222.2, "spin–orbit shift": 0.0, "PBE0-D3(BJ) zero-point energy": -11.0, "heating to 298 K": 3.5}, "PBE0-D3(BJ)_entropy_at_298_K_J_per_mol_K": 257, "ωB97M-V_Gibbs_energy_at_1_bar_kJ_per_mol": {"298 K": 138, "500 K": 87, "700 K": 38}, "D3(BJ)_dispersion's_part_of_PBE0's_value_kJ_per_mol": 76.8}, "ceilings_on_the_rate": {"method": "A rough ceiling, as no path was searched: the equilibrium constant, times the rate at which the two products would rejoin if every collision of hard spheres 5 Å across did so, and at most kT/h. A barrier to rejoining, a change of spin or the need to line up makes the real rate lower, perhaps by powers of ten. It's the forward rate alone, in the high-pressure limit, so a small molecule at a reactor's pressure can be far slower, and a surface far faster. The rates aren't checked against measurements, and an error of 10 kJ/mol changes one 8-fold at 300 °C. The methods share their entropies, whose error can be tenfold too, and isn't in the spread.", "200 °C": {"log10_of_the_rate_per_s": {"ωB97M-V": -1.1, "PBE0-D3(BJ)": -0.4, "r²SCAN-D4": 0.3, "ωB97M(2)": 0.1}, "spread_across_methods_in_powers_of_ten": 1.3, "in_ωB97M-V": {"set_by": "the products' parting", "ΔH_kJ_per_mol": 213, "log10_of_the_prefactor_of_exp(−ΔH/RT)_per_s": 22.4}}, "300 °C": {"log10_of_the_rate_per_s": {"ωB97M-V": 3.0, "PBE0-D3(BJ)": 3.5, "r²SCAN-D4": 4.0, "ωB97M(2)": 3.9}, "spread_across_methods_in_powers_of_ten": 1.1, "in_ωB97M-V": {"set_by": "the products' parting", "ΔH_kJ_per_mol": 211, "log10_of_the_prefactor_of_exp(−ΔH/RT)_per_s": 22.2}}, "400 °C": {"log10_of_the_rate_per_s": {"ωB97M-V": 5.8, "PBE0-D3(BJ)": 6.2, "r²SCAN-D4": 6.7, "ωB97M(2)": 6.6}, "spread_across_methods_in_powers_of_ten": 0.9, "in_ωB97M-V": {"set_by": "the products' parting", "ΔH_kJ_per_mol": 209, "log10_of_the_prefactor_of_exp(−ΔH/RT)_per_s": 22.0}}}, "species": [{"species": "[Al(NEtMe)3]2", "name": "tris(ethylmethylamido)aluminium dimer", "formula": "C18H48Al2N6", "spin": "singlet", "starts_relaxed": {"by the learned potential": 120, "by DFT, until clearly higher": 3}, "in_PBE0-D3(BJ)": {"bonds_to_the_centre": [{"ligand": "NEtMe", "count": 4, "distances_Å": {"Al–N": 1.811}, "bond_order": 0.79, "relaxed_force_constant_N_per_m": 318, "ligand's_intrinsic_charge_e": -0.42}, {"ligand": "NEtMe", "count": 1, "binds": "bridging", "distances_Å": {"Al–N": [1.954, 1.984]}, "sum_of_those_bonds'_orders": 0.98, "ligand's_intrinsic_charge_e": -0.27}, {"ligand": "NEtMe", "count": 1, "binds": "bridging", "distances_Å": {"Al–N": [1.972, 1.979]}, "sum_of_those_bonds'_orders": 0.98, "ligand's_intrinsic_charge_e": -0.28}], "angles_degrees": {"N–Al–N": [88, 110, 112, 113, 117]}, "distance_between_the_centres_Å": 2.791, "bond_order_between_the_centres": 0.06, "centre's_charge_e": {"intrinsic": 1.14, "Bader": 2.47}, "dipole_moment_D": 0.84, "highest_filled_level_eV": -5.53, "orbital_gap_eV": 5.25, "zero_point_energy_kJ_per_mol": 1757.9, "entropy_at_298_K_J_per_mol_K": 898, "strongest_harmonic_infrared_bands_[cm⁻¹,km/mol]": [[636, 275], [1038, 327], [1227, 200], [2929, 191], [2947, 298]], "atoms_Å": "Al 0.000 0.000 0.000; C 3.231 1.015 -1.644; C 1.811 1.543 -1.483; N 0.775 0.530 -1.548; C 0.581 0.057 -2.892; H 3.472 0.317 -0.839; H 3.956 1.832 -1.610; H 3.368 0.495 -2.594; H 1.626 2.305 -2.257; H 1.743 2.060 -0.524; H 0.334 0.882 -3.579; H -0.237 -0.660 -2.953; H 1.465 -0.446 -3.309; C 1.998 0.299 3.508; C 1.951 0.448 1.994; N 0.664 0.843 1.462; C 0.346 2.207 1.805; H 1.289 -0.455 3.852; H 2.998 0.005 3.836; H 1.752 1.239 4.006; H 2.722 1.180 1.695; H 2.257 -0.498 1.537; H -0.444 2.607 1.167; H 1.219 2.868 1.676; H 0.009 2.329 2.844; C -4.106 0.923 0.989; C -2.618 1.114 0.756; N -1.982 0.066 -0.065; C -2.429 0.181 -1.462; H -4.483 1.729 1.622; H -4.292 -0.022 1.502; H -4.684 0.943 0.064; H -2.443 2.088 0.283; H -2.115 1.136 1.722; H -2.159 -0.713 -2.023; H -3.513 0.276 -1.528; H -1.973 1.049 -1.948; Al -2.076 -1.739 0.676; C -3.035 -3.777 3.774; C -3.507 -2.583 2.953; N -2.444 -1.748 2.441; C -1.821 -0.946 3.459; H -2.450 -3.465 4.641; H -3.884 -4.359 4.140; H -2.409 -4.433 3.164; H -4.100 -2.953 2.111; H -4.192 -1.978 3.570; H -1.325 -1.542 4.240; H -1.056 -0.293 3.031; H -2.553 -0.303 3.975; C -2.755 -5.030 -1.543; C -2.860 -4.297 -0.213; N -3.067 -2.872 -0.325; C -4.379 -2.545 -0.820; H -3.675 -4.934 -2.121; H -2.576 -6.096 -1.385; H -1.938 -4.627 -2.145; H -1.946 -4.482 0.366; H -3.673 -4.758 0.376; H -4.585 -1.479 -0.711; H -4.516 -2.787 -1.883; H -5.171 -3.078 -0.268; C 1.613 -2.793 -1.281; C 0.152 -2.755 -0.870; N -0.138 -1.940 0.329; C 0.540 -2.521 1.494; H 1.709 -3.306 -2.239; H 2.013 -1.784 -1.391; H 2.227 -3.334 -0.560; H -0.197 -3.778 -0.696; H -0.453 -2.374 -1.695; H 0.319 -1.945 2.387; H 1.624 -2.549 1.366; H 0.196 -3.548 1.663"}}, {"species": "Al(NEtMe)3", "name": "tris(ethylmethylamido)aluminium", "formula": "C9H24AlN3", "spin": "singlet", "starts_relaxed": {"by the learned potential": 48, "by DFT, until clearly higher": 2}, "in_PBE0-D3(BJ)": {"bonds_to_the_centre": [{"ligand": "NEtMe", "count": 3, "distances_Å": {"Al–N": 1.78}, "bond_order": 0.85, "relaxed_force_constant_N_per_m": 369, "ligand's_intrinsic_charge_e": -0.39}], "angles_degrees": {"N–Al–N": [119, 120, 121]}, "centre's_charge_e": {"intrinsic": 1.17, "Bader": 2.43}, "dipole_moment_D": 0.04, "highest_filled_level_eV": -5.9, "orbital_gap_eV": 5.63, "zero_point_energy_kJ_per_mol": 873.5, "entropy_at_298_K_J_per_mol_K": 578, "strongest_harmonic_infrared_bands_[cm⁻¹,km/mol]": [[1044, 327], [1230, 206], [2961, 243], [2973, 302], [3121, 128]], "atoms_Å": "Al 0.000 0.000 0.000; C -3.598 -1.353 0.358; C -2.723 -0.556 -0.600; N -1.341 -0.981 -0.639; C -1.148 -2.278 -1.240; H -4.620 -0.969 0.355; H -3.210 -1.286 1.377; H -3.642 -2.408 0.084; H -2.758 0.497 -0.307; H -3.159 -0.610 -1.610; H -0.084 -2.503 -1.334; H -1.583 -2.317 -2.249; H -1.600 -3.095 -0.662; C 3.287 0.055 2.126; C 2.741 -0.226 0.734; N 1.418 -0.810 0.706; C 1.367 -2.152 1.233; H 3.401 -0.861 2.709; H 4.270 0.528 2.063; H 2.621 0.722 2.678; H 2.720 0.710 0.167; H 3.448 -0.885 0.205; H 2.064 -2.821 0.706; H 0.363 -2.567 1.122; H 1.616 -2.199 2.300; C 1.643 3.552 0.269; C 0.568 2.652 0.864; N -0.085 1.775 -0.083; C -0.887 2.471 -1.060; H 2.418 2.960 -0.222; H 2.114 4.151 1.051; H 1.230 4.242 -0.468; H 1.018 2.040 1.652; H -0.184 3.285 1.362; H -0.291 3.121 -1.712; H -1.651 3.103 -0.582; H -1.404 1.760 -1.707"}}], "notes_on_the_results": {"remarks": ["The dimer is bridged by 2 NEtMe."]}, "run_times": ["search over shapes, conformers and spins, with the learned potential OrbMol-v2, 2 runs (37 to 74 atoms): 404 to 5,802 s each on 4 vCPUs (AMD EPYC).", "PBE0-D3(BJ) relaxations and vibrations, in the DFT code (74 atoms): 131 s on one H200.", "single points in four functionals, with PBE0's charges and bond orders, in the DFT code (74 atoms): 46 s on one H200.", "PBE0-D3(BJ) relaxations and vibrations, in the DFT code (37 atoms): 279 s on 16 vCPUs (AMD EPYC).", "single points in four functionals, with PBE0's charges and bond orders, in the DFT code (37 atoms): 208 s on 16 vCPUs (AMD EPYC)."]}